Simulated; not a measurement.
{"formula": "Ca2Al(SO4)2ClF2·4H2O", "space_group": "I4/m", "property": "surface energy and band edges", "of": {"face": "(1 0 0)", "termination": "2 H (out of O2H2), with O at 0.42 Å, 2 O (out of O2H2) at 1.19 Å and 2 H at 1.58 Å beneath it as cut"}, "method": {"name": "r²SCAN on a slab, with HSE06 for the band edges that are marked so", "program": "dft", "known_error": "In our tests on ten faces, ionisation energies were on average 0.4 eV off in HSE06 and 0.8 in r²SCAN, and up to 1.1 and 1.7 too low (MgO), and seven faces' affinities 0.3 and 0.4 eV off on average, and up to 0.9 and 1.2; the surface energy is untested."}, "notes": ["The band edges are the crystal's own, and leave out the face's states in the gap.", "The cut isn't flat, but goes round some atoms.", "The slab is bare and stoichiometric. A learned potential (PET-OMat) chose its cut and starting positions, from which r²SCAN relaxed it, with its middle held. A reconstruction may have been missed.", "The remaining notes are on the crystal's structure and ground state.", "The gap in r²SCAN is typically 20 to 30% too narrow, by our tests."], "caution": "Some of these results are doubtful; see the notes after them.", "structure": {"cell": {"a": 6.842, "c": 13.266}, "sites": [["Ca", "4e", 0, 0, 0.2997], ["Al", "2a", 0, 0, 0], ["H", "16i", 0.1062, 0.3371, 0.0601], ["S", "4d", 0, 0.5, 0.25], ["Cl", "2b", 0, 0, 0.5], ["O", "8h", 0.0502, 0.2759, 0], ["O", "16i", 0.067, 0.6631, 0.3148], ["F", "4e", 0, 0, 0.1323]], "relaxed_in": "r²SCAN", "starting_structure": "a measured one from the Crystallography Open Database", "slab": {"atoms": 140, "thickness_A": 17.1, "surface_cell": {"a": 6.84, "b": 13.27, "gamma": 90.0}}}, "values": {"surface_energy_J_per_m2": 0.33, "ionisation_energy_eV": 7.73, "electron_affinity_eV": 1.42, "ionisation_energy_hse06_eV": 8.38, "electron_affinity_hse06_eV": 1.11, "gap_at_face_eV": 6.01, "filled_surface_states_above_valence_top_eV": 0.31, "tensile_surface_stress_averaged_over_directions_N_per_m": 0.6, "outer_atoms_move_out_from_slab_middle_A": {"H": -0.77}}, "ground_state": {"method": "r²SCAN", "program": "dft", "energy_above_hull_meV_per_atom": 2, "magnetic_order": "none"}, "notes_on_the_results": {"notes": ["Relaxing moves H atoms by up to 1.5 Å, so the values are of a face that has rearranged, and may no longer end as it was cut.", "The gap is wider than any in our tests, so the band edges may be off by more than in those.", "The cut breaks 4.4 Ca–O (2.36 Å) bonds per nm², besides 4.4 H···O (1.83 Å) hydrogen bonds, for the two new faces together.", "Another cut of this face gives 0.44 J/m²."]}, "run_times": {"this_property": ["The learned potential PET-OMat, first guess at the structure, which DFT may not use (28 atoms): 14 s on 4 vCPUs (Intel Xeon).", "The learned potential PET-OMat, screening and relaxations of candidate slabs, 4 runs: from 5.7 min (at most 128 atoms, 1 face) to 16 min (at most 128 atoms, 9 faces) on 16 vCPUs (AMD EPYC), summing to 41 min.", "r²SCAN single point, 12 runs: from 12 s (84 atoms, 2 k-points, cell with vacuum) to 49 s (168 atoms, 6 k-points, cell with vacuum) on 16 vCPUs, summing to 5.5 min.", "r²SCAN single point, 4 runs: from 8 s (28 atoms, 48 k-points) to 18 s (56 atoms, 9 k-points, cell with vacuum) on 4 vCPUs (AMD EPYC), summing to 51 s.", "r²SCAN relaxation in a fixed cell, 8 runs (cell with vacuum): from 26 s (56 atoms, 9 k-points, 6 steps) to 2.4 min (140 atoms, 6 k-points, 9 steps) on 16 vCPUs, summing to 11 min.", "r²SCAN single point with band energies, 4 runs (cell with vacuum): from 46 s (84 atoms, 9 k-points, bands at 11 k-points) to 2.2 min (140 atoms, 6 k-points, bands at 14 k-points) on 16 vCPUs, summing to 7.3 min.", "r²SCAN single point with band energies, 2 runs (28 atoms, bands at 1 k-point): 5 s (16 k-points) and 5 s (3×3×3 k-mesh) on 4 vCPUs (AMD EPYC).", "HSE06 single point, 5 runs: from 17 s (28 atoms, 16 k-points) to 64 s (84 atoms, 2 k-points, cell with vacuum) on 16 vCPUs, summing to 3.5 min.", "Together these used 18 vCPU-hours.", "These runs were for 4 cuts of its faces together."]}}